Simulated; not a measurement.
{"formula": "BaGd2CuO5", "space_group": "Pnma", "property": "permittivity and refractive index", "units": {}, "notes": ["The starting structure is a calculated one from the Materials Project, with 36 atoms in the primitive cell.", "The ground states with a U are in r²SCAN+U (U = 3 eV on Cu).", "Each ground state has the lowest of a few collinear magnetic orders, which needn't be the real crystal's.", "A method without structure_from relaxed the crystal itself. Its time sums all of its runs on this crystal, with any search of magnetic orders. A method with structure_from starts from that ground state, whose runs its time leaves out, and so does one with relaxed_again_from, which then relaxes the crystal by its own method. Runs on elements and free atoms, which many crystals share, are mostly left out too. Machines differ, so like runs' times can differ severalfold. K-points are counted before symmetry."], "calculated": {"the local density approximation": [{"method": "LDA", "program": "dft", "structure_from": "LDA", "calculation": "the dielectric response", "magnetic_order_of_its_ground_state": "antiferromagnetic", "qualified_as": {"refractive index": "of the electrons alone, at long wavelengths", "birefringence": "of the electrons alone, at long wavelengths; in size"}, "caution": "Some of these results are doubtful; see the notes after them.", "values": {"static permittivity": 23.5, "electronic permittivity": 9.2, "refractive index": 3.03, "birefringence": 1.02}, "details": {"static permittivity": "a mean over directions, with 24.6 along a, 25.3 along b and 20.8 along c of the calculated Pnma cell", "electronic permittivity": "a mean over directions, with 11.4 along a, 10.6 along b and 5.56 along c of the calculated Pnma cell", "refractive index": "a mean over directions, with 3.38 along a, 3.26 along b and 2.36 along c of the calculated Pnma cell"}, "vCPU_hours": 66, "longest_run": "LDA DFPT Γ-point phonons, permittivity and Born charges with their ground state (36 atoms, 80 k-points, 320-point k-mesh for the field's response in a reduced basis, spin-polarised): 2.1 h on 32 vCPUs (AMD EPYC)", "notes_on_the_results": {"notes": ["In LDA, whose gaps are usually too narrow, the least direct gap is only 0.69 eV, so the index and the figures that follow from it may be too large."]}}], "GGAs": [{"method": "BLYP", "program": "dft", "structure_from": "BLYP", "calculation": "the dielectric response", "magnetic_order_of_its_ground_state": "antiferromagnetic", "qualified_as": {"refractive index": "of the electrons alone, at long wavelengths", "birefringence": "of the electrons alone, at long wavelengths; in size"}, "caution": "Some of these results are doubtful; see the notes after them.", "values": {"static permittivity": 28.2, "electronic permittivity": 6.42, "refractive index": 2.53, "birefringence": 0.451}, "details": {"static permittivity": "a mean over directions, with 25.8 along a, 29.6 along b and 29.2 along c of the calculated Pnma cell", "electronic permittivity": "a mean over directions, with 7.23 along a, 7 along b and 5.01 along c of the calculated Pnma cell", "refractive index": "a mean over directions, with 2.69 along a, 2.65 along b and 2.24 along c of the calculated Pnma cell"}, "vCPU_hours": 65, "longest_run": "BLYP DFPT Γ-point phonons, permittivity and Born charges with their ground state (36 atoms, 48 k-points, 192-point k-mesh for the field's response in a reduced basis, spin-polarised): 2.0 h on 32 vCPUs (AMD EPYC)", "notes_on_the_results": {"notes": ["In BLYP, whose gaps are usually too narrow, the least direct gap is only 0.91 eV, so the index and the figures that follow from it may be too large."]}}, {"method": "PBE", "program": "dft", "structure_from": "PBE", "calculation": "the dielectric response", "magnetic_order_of_its_ground_state": "antiferromagnetic", "qualified_as": {"refractive index": "of the electrons alone, at long wavelengths", "birefringence": "of the electrons alone, at long wavelengths; in size"}, "caution": "Some of these results are doubtful; see the notes after them.", "values": {"static permittivity": 26.0, "electronic permittivity": 6.7, "refractive index": 2.59, "birefringence": 0.476}, "details": {"static permittivity": "a mean over directions, with 24.5 along a, 27.1 along b and 26.2 along c of the calculated Pnma cell", "electronic permittivity": "a mean over directions, with 7.6 along a, 7.29 along b and 5.2 along c of the calculated Pnma cell", "refractive index": "a mean over directions, with 2.76 along a, 2.7 along b and 2.28 along c of the calculated Pnma cell"}, "vCPU_hours": 72, "longest_run": "PBE DFPT Γ-point phonons, permittivity and Born charges with their ground state (36 atoms, 48 k-points, 192-point k-mesh for the field's response in a reduced basis, spin-polarised): 2.2 h on 32 vCPUs (AMD EPYC)", "notes_on_the_results": {"notes": ["In PBE, whose gaps are usually too narrow, the least direct gap is only 0.94 eV, so the index and the figures that follow from it may be too large."]}}, {"method": "revPBE", "program": "dft", "structure_from": "revPBE", "calculation": "the dielectric response", "magnetic_order_of_its_ground_state": "antiferromagnetic", "qualified_as": {"refractive index": "of the electrons alone, at long wavelengths", "birefringence": "of the electrons alone, at long wavelengths; in size"}, "caution": "Some of these results are doubtful; see the notes after them.", "values": {"static permittivity": 28.4, "electronic permittivity": 6.46, "refractive index": 2.54, "birefringence": 0.427}, "details": {"static permittivity": "a mean over directions, with 26.1 along a, 29.9 along b and 29.3 along c of the calculated Pnma cell", "electronic permittivity": "a mean over directions, with 7.24 along a, 7 along b and 5.12 along c of the calculated Pnma cell", "refractive index": "a mean over directions, with 2.69 along a, 2.65 along b and 2.26 along c of the calculated Pnma cell"}, "vCPU_hours": 92, "longest_run": "revPBE DFPT Γ-point phonons, permittivity and Born charges with their ground state (36 atoms, 48 k-points, 192-point k-mesh for the field's response in a reduced basis, spin-polarised): 2.9 h on 32 vCPUs (AMD EPYC)", "notes_on_the_results": {"notes": ["In revPBE, whose gaps are usually too narrow, the least direct gap is only 0.96 eV, so the index and the figures that follow from it may be too large."]}}, {"method": "RPBE", "program": "dft", "structure_from": "RPBE", "calculation": "the dielectric response", "magnetic_order_of_its_ground_state": "antiferromagnetic", "qualified_as": {"refractive index": "of the electrons alone, at long wavelengths", "birefringence": "of the electrons alone, at long wavelengths; in size"}, "caution": "Some of these results are doubtful; see the notes after them.", "values": {"static permittivity": 29.4, "electronic permittivity": 6.37, "refractive index": 2.52, "birefringence": 0.409}, "details": {"static permittivity": "a mean over directions, with 26.8 along a, 31.1 along b and 30.4 along c of the calculated Pnma cell", "electronic permittivity": "a mean over directions, with 7.11 along a, 6.89 along b and 5.1 along c of the calculated Pnma cell", "refractive index": "a mean over directions, with 2.67 along a, 2.63 along b and 2.26 along c of the calculated Pnma cell"}, "vCPU_hours": 90, "longest_run": "RPBE DFPT Γ-point phonons, permittivity and Born charges with their ground state (36 atoms, 48 k-points, 192-point k-mesh for the field's response in a reduced basis, spin-polarised): 2.8 h on 32 vCPUs (AMD EPYC)", "notes_on_the_results": {"notes": ["In RPBE, whose gaps are usually too narrow, the least direct gap is only 0.97 eV, so the index and the figures that follow from it may be too large."]}}], "GGAs with dispersion forces": [{"method": "PBE+D3", "program": "dft", "structure_from": "PBE+D3", "calculation": "the dielectric response", "magnetic_order_of_its_ground_state": "antiferromagnetic", "qualified_as": {"refractive index": "of the electrons alone, at long wavelengths", "birefringence": "of the electrons alone, at long wavelengths; in size"}, "caution": "Some of these results are doubtful; see the notes after them.", "values": {"static permittivity": 23.4, "electronic permittivity": 6.84, "refractive index": 2.62, "birefringence": 0.506}, "details": {"static permittivity": "a mean over directions, with 22.7 along a, 24.5 along b and 22.9 along c of the calculated Pnma cell", "electronic permittivity": "a mean over directions, with 7.82 along a, 7.48 along b and 5.24 along c of the calculated Pnma cell", "refractive index": "a mean over directions, with 2.8 along a, 2.73 along b and 2.29 along c of the calculated Pnma cell"}, "vCPU_hours": 107, "longest_run": "PBE+D3 DFPT Γ-point phonons, permittivity and Born charges with their ground state (36 atoms, 48 k-points, 192-point k-mesh for the field's response in a reduced basis, spin-polarised): 3.3 h on 32 vCPUs (Intel Xeon)", "notes_on_the_results": {"notes": ["In PBE+D3, whose gaps are usually too narrow, the least direct gap is only 0.94 eV, so the index and the figures that follow from it may be too large."]}}, {"method": "revPBE+D3", "program": "dft", "structure_from": "revPBE+D3", "calculation": "the dielectric response", "magnetic_order_of_its_ground_state": "antiferromagnetic", "qualified_as": {"refractive index": "of the electrons alone, at long wavelengths", "birefringence": "of the electrons alone, at long wavelengths; in size"}, "caution": "Some of these results are doubtful; see the notes after them.", "values": {"static permittivity": 23.1, "electronic permittivity": 6.71, "refractive index": 2.59, "birefringence": 0.481}, "details": {"static permittivity": "a mean over directions, with 22.4 along a, 24.2 along b and 22.6 along c of the calculated Pnma cell", "electronic permittivity": "a mean over directions, with 7.63 along a, 7.31 along b and 5.2 along c of the calculated Pnma cell", "refractive index": "a mean over directions, with 2.76 along a, 2.7 along b and 2.28 along c of the calculated Pnma cell"}, "vCPU_hours": 144, "longest_run": "revPBE+D3 DFPT Γ-point phonons, permittivity and Born charges with their ground state (36 atoms, 48 k-points, 192-point k-mesh for the field's response in a reduced basis, spin-polarised): 4.5 h on 32 vCPUs (Intel Xeon)", "notes_on_the_results": {"notes": ["In revPBE+D3, whose gaps are usually too narrow, the least direct gap is only 0.97 eV, so the index and the figures that follow from it may be too large."]}}], "functionals with a Hubbard U": [{"method": "r²SCAN+U, with HSE06's ε∞", "program": "dft", "structure_from": "r²SCAN+U", "calculation": "the dielectric response", "magnetic_order_of_its_ground_state": "antiferromagnetic", "caution": "Some of these results are doubtful; see the notes after them.", "values": {"static permittivity": 19.5}, "details": {"static permittivity": "a mean over directions, with 18.1 along a, 19.8 along b and 20.7 along c of the calculated Pnma cell"}, "vCPU_hours": 144, "longest_run": "r²SCAN+U finite-difference Γ-point phonons with their ground state (36 atoms, 36 k-points, spin-polarised): 2.5 h on 16 vCPUs (Intel Xeon)", "time_is_shared_with": ["HSE06"], "notes_on_the_results": {"notes": ["The field's k-mesh was a little too coarse. So the response is corrected by half of the change that PBEsol+U shows from that mesh to a converged one, since HSE06's electronic permittivity changed by about that share in our tests."]}}], "hybrid functionals": [{"method": "B3LYP", "program": "dft", "structure_from": "B3LYP", "calculation": "the dielectric response", "magnetic_order_of_its_ground_state": "antiferromagnetic", "qualified_as": {"refractive index": "of the electrons alone, at long wavelengths", "birefringence": "of the electrons alone, at long wavelengths; in size"}, "values": {"static permittivity": 22.3, "electronic permittivity": 4.33, "refractive index": 2.08, "birefringence": 0.0774}, "details": {"static permittivity": "a mean over directions, with 19.7 along a, 22.7 along b and 24.4 along c of the calculated Pnma cell", "electronic permittivity": "a mean over directions, with 4.45 along a, 4.41 along b and 4.13 along c of the calculated Pnma cell", "refractive index": "a mean over directions, with 2.11 along a, 2.1 along b and 2.03 along c of the calculated Pnma cell"}, "vCPU_hours": 106, "longest_run": "B3LYP DFPT Γ-point phonons with their ground state (36 atoms, 8 k-points, spin-polarised): 2.9 h on 32 vCPUs (AMD EPYC)"}, {"method": "HSE06", "program": "dft", "structure_from": "r²SCAN+U", "calculation": "the dielectric response", "magnetic_order_of_its_ground_state": "antiferromagnetic", "qualified_as": {"electronic permittivity": "on the structure from r²SCAN+U", "refractive index": "on the structure from r²SCAN+U, of the electrons alone, at long wavelengths", "birefringence": "on the structure from r²SCAN+U, of the electrons alone, at long wavelengths; in size"}, "caution": "Some of these results are doubtful; see the notes after them.", "values": {"electronic permittivity": 4.35, "refractive index": 2.08, "birefringence": 0.0621}, "details": {"electronic permittivity": "a mean over directions, with 4.45 along a, 4.4 along b and 4.19 along c of the calculated Pnma cell", "refractive index": "a mean over directions, with 2.11 along a, 2.1 along b and 2.05 along c of the calculated Pnma cell"}, "vCPU_hours": 37, "longest_run": "HSE06 DFPT permittivity and Born charges with their ground state (36 atoms, 12 k-points, spin-polarised): 63 min on 32 vCPUs (Intel Xeon)", "time_is_shared_with": ["r²SCAN+U, with HSE06's ε∞"], "notes_on_the_results": {"notes": ["The field's k-mesh was a little too coarse. So the response is corrected by half of the change that PBEsol+U shows from that mesh to a converged one, since HSE06's electronic permittivity changed by about that share in our tests."]}}, {"method": "HSE06+D3", "program": "dft", "structure_from": "HSE06+D3", "calculation": "the dielectric response", "magnetic_order_of_its_ground_state": "antiferromagnetic", "qualified_as": {"refractive index": "of the electrons alone, at long wavelengths", "birefringence": "of the electrons alone, at long wavelengths; in size"}, "values": {"static permittivity": 17.9, "electronic permittivity": 4.35, "refractive index": 2.09, "birefringence": 0.062}, "details": {"static permittivity": "a mean over directions, with 16.5 along a, 18.3 along b and 18.8 along c of the calculated Pnma cell", "electronic permittivity": "a mean over directions, with 4.47 along a, 4.38 along b and 4.21 along c of the calculated Pnma cell", "refractive index": "a mean over directions, with 2.11 along a, 2.09 along b and 2.05 along c of the calculated Pnma cell"}, "vCPU_hours": 138, "longest_run": "HSE06+D3 DFPT Γ-point phonons with their ground state (36 atoms, 8 k-points, spin-polarised): 3.6 h on 32 vCPUs (AMD EPYC)"}, {"method": "HSEsol", "program": "dft", "structure_from": "HSEsol", "calculation": "the dielectric response", "magnetic_order_of_its_ground_state": "antiferromagnetic", "qualified_as": {"refractive index": "of the electrons alone, at long wavelengths", "birefringence": "of the electrons alone, at long wavelengths; in size"}, "values": {"static permittivity": 18.9, "electronic permittivity": 4.39, "refractive index": 2.1, "birefringence": 0.0633}, "details": {"static permittivity": "a mean over directions, with 17.3 along a, 19.2 along b and 20.1 along c of the calculated Pnma cell", "electronic permittivity": "a mean over directions, with 4.51 along a, 4.42 along b and 4.24 along c of the calculated Pnma cell", "refractive index": "a mean over directions, with 2.12 along a, 2.1 along b and 2.06 along c of the calculated Pnma cell"}, "vCPU_hours": 152, "longest_run": "HSEsol DFPT Γ-point phonons with their ground state (36 atoms, 8 k-points, spin-polarised): 4.0 h on 32 vCPUs (Intel Xeon)"}]}, "without_a_value": [{"methods": ["the dielectric response, on r²SCAN", "the dielectric response, on r²SCANh", "the dielectric response, on r²SCAN0", "the dielectric response, on r²SCAN+rVV10", "the dielectric response, on r²SCAN+D3", "the dielectric response, on r²SCAN+D4"], "why": "It gave no result. The electrons settled in another magnetic state."}, {"methods": ["the dielectric response, on HSE06"], "why": "It ran, and gave no value of this that we count. Its report says: This tool's values are printed only as calculated, and are too unsure to count as results. The response to a field didn't converge with the k-points of our usual mesh, and a run on a finer one gave no result. "}, {"methods": ["the dielectric response, on PBE0"], "why": "It ran, and gave no value of this that we count. Its report says: This tool's values are printed only as calculated, and are too unsure to count as results. The response to a field didn't converge with the k-points of our usual mesh, and a run on a finer one gave no result. "}, {"methods": ["the dielectric response, on PBEsol"], "why": "It ran, and gave no value of this that we count. Its report says: Permittivity: no result. This cell's response would need more memory than we allow."}]}